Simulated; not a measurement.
{"formula": "Sr3UO6", "space_group": "P2_1/c", "property": "lattice thermal conductivity", "of": {"temperature_K": 600}, "method": {"name": "the phonons' Boltzmann equation by relaxation times, with three-phonon and isotope scattering, and wave-like tunnelling between branches, on forces from r²SCAN", "program": "The DFT code and phono3py 4.13, with our own scripts for the force constants", "known_error": "In our tests near 300 K, some in PBEsol, crystals that were too anharmonic for this method or had imaginary modes came out at 0.3 to 4 times the measured value."}, "notes": ["An element's sites are numbered in the order in which the structure lists them.", "Wavevectors q are in the reciprocal axes of the conventional cell.", "The vibrations are calculated without spin–orbit coupling, which can shift them with such heavy atoms.", "The remaining notes are on the crystal's structure and ground state.", "A real form can lie above another if it is made at high pressure or temperature. DFT can also misrank two forms, as r²SCAN puts rutile above anatase, and hcp Co above bcc.", "Where empty 5f levels set the gap, that in r²SCAN can be far narrower than a hybrid functional's, and we haven't tested it against measurement.", "With spin–orbit coupling a gap in r²SCAN is usually too narrow, so it needn't be nearer the real one than the gap without."], "caution": "Some of these results are doubtful; see the notes after them.", "values": {"conductivity_W_per_m_K": null}, "structure": {"cell": {"a": 6.007, "b": 6.238, "c": 10.477, "beta": 124.59}, "sites": [["Sr", "2a", 0, 0, 0], ["Sr", "4e", 0.2288, 0.0508, 0.744], ["U", "2d", 0.5, 0, 0.5], ["O", "4e", 0.1671, 0.1768, 0.4487], ["O", "4e", 0.2505, 0.7264, 0.4243], ["O", "4e", 0.3935, 0.061, 0.2749]], "relaxed_in": "r²SCAN", "starting_structure": "a measured one from the Crystallography Open Database"}, "ground_state": {"method": "r²SCAN", "program": "dft", "energy_above_hull_meV_per_atom": 6, "magnetic_order": "none"}, "notes_on_the_results": {"notes": ["The conductivity isn't settled, since the fitted force constants give imaginary phonons, among them one of 7i cm⁻¹ at q = (1/2, 0, 0) (in the Brillouin zone of P2_1/c), with 55% of its kinetic energy on Sr (35% on Sr2 and 20% on Sr1) and 45% on O (26% on O1 and 11% on O3), which may be the fit's error or a real instability.", "With the imaginary modes simply left out, phono3py gives 1.3 W/(m K) at 600 K, as a mean over directions, with principal values from 1.3 to 1.4. That is by relaxation times and tunnelling, and without four-phonon scattering. It may be far off, and counts as no value. In our test in DFT, five real crystals with modes of up to 110i cm⁻¹ came out at 0.3 to 1.9 times their measured conductivities.", "In its harmonic spectrum, by frozen waves, a mode at Γ or on the zone's boundary is too soft, beside the calculation's noise, to be sure of its frequency or that it's real.", "The remaining notes are on the crystal's structure and ground state.", "The crystal lies 6 meV per atom above another structure of this formula, one built by analogy with a form of Ca₃UO₆, in space group R-3."]}, "run_times": {"this_property": ["Drawing of randomly displaced supercells: 2 s on 4 vCPUs (AMD EPYC).", "r²SCAN single point, 52 runs: from 8 s (100 atoms, 2 k-points) to 29 s (100 atoms, 6 k-points) on 16 vCPUs (AMD EPYC), summing to 14 min.", "r²SCAN single point, 22 runs: from 20 s (60 atoms, 4 k-points) to 31 s (80 atoms, 2 k-points) on 4 vCPUs (AMD EPYC), summing to 9.7 min.", "r²SCAN DFPT permittivity and Born charges with their ground state (20 atoms, 60 k-points, 96-point k-mesh for the field's response in a reduced basis): 3.2 min on 16 vCPUs (AMD EPYC).", "phono3py, harmonic phonons, after a fit of force constants to given forces (20 atoms, 315 q-points): 2.0 min on 16 vCPUs (AMD EPYC).", "phono3py, phonon Boltzmann transport by relaxation times with three-phonon scattering, after a fit of force constants to given forces (20 atoms, 315 q-points): 3.8 min on 16 vCPUs (AMD EPYC).", "Together these used 6.7 vCPU-hours."]}}